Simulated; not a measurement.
{"formula": "Mg5Rh4Ir", "space_group": "P4/mmm", "property": "relaxed structure and formation energy", "method": {"name": "r²SCAN", "program": "dft", "known_error": "On alloys and other crystals with few anions or none in our tests, it missed measured formation enthalpies by 0.05 eV per atom and volumes by 1.5% on average. Its competing phases and elements may have used any of our builds. Put on one zero, their energies agreed within 0.13 meV per atom in nine of ten, but about one magnetic run in fifty ended in another state."}, "notes": ["A learned potential took the relaxation's first steps, and DFT finished it. No distortion of lower symmetry was looked for, except any that an order of spins or orbitals brings, so the crystal may be unstable against one.", "The values with spin–orbit coupling rest on a further run, with no atom moved. All the others leave it out.", "The hull is built from a list of measured and predicted phases of these elements, in the same method. Most of those were relaxed by a learned potential and then loosely by DFT, which in a few left the potential's cell as it was.", "In our tests the cohesive energies of 22 transition metals missed by 0.4 eV per atom on average, and a compound carries its elements' errors in proportion.", "The states at the Fermi level are averaged over about 0.1 eV.", "A label such as Mg1 counts that element's sites, in the structure's order.", "The formation energy is relative to hcp Mg, fcc Rh and fcc Ir.", "Our list of phases has no other structure of this formula, so none was compared."], "structure": {"cell": {"a": 3.089, "c": 15.463}, "sites": [["Mg", "1a", 0, 0, 0], ["Mg", "2g", 0, 0, 0.1999], ["Mg", "2g", 0, 0, 0.3997], ["Rh", "2h", 0.5, 0.5, 0.1003], ["Rh", "2h", 0.5, 0.5, 0.2996], ["Ir", "1d", 0.5, 0.5, 0.5]], "relaxed_in": "r²SCAN", "before_relaxation": {"source": "a calculated one from the Alexandria database", "space_group": "P4/mmm", "cell": {"a": 3.127, "c": 15.531}, "sites": [["Mg", "1a", 0, 0, 0], ["Mg", "2g", 0, 0, 0.1998], ["Mg", "2g", 0, 0, 0.3999], ["Rh", "2h", 0.5, 0.5, 0.1003], ["Rh", "2h", 0.5, 0.5, 0.2998], ["Ir", "1d", 0.5, 0.5, 0.5]]}}, "values": {"formation_energy_eV_per_atom": -0.433, "energy_above_hull_meV_per_atom": 20, "cohesive_energy_eV_per_atom": 4.18, "band_gap_eV": 0.0, "states_at_fermi_level_per_eV_per_atom": 0.52, "unenhanced_sommerfeld_coefficient_mJ_per_K2_per_mol_of_atoms": 1.22, "density_g_per_cm3": 8.16, "volume_Å3_per_atom": 14.76, "magnetic_order": "none", "formation_energy_with_spin_orbit_eV_per_atom": -0.426, "band_gap_with_spin_orbit_eV": 0.0, "states_at_fermi_level_with_spin_orbit_per_eV_per_atom": 0.56, "dimensions_of_bonding": 3, "is_polar": false, "nearest_neighbours_Å": {"Mg–Rh": 2.67, "Mg–Ir": 2.68}, "neighbours": {"Mg1": "8 Rh at 2.68 Å and 6 Mg at 3.09 Å", "Mg2": "8 Rh at 2.67 Å and 6 Mg at 3.09 Å", "Mg3": "4 Rh at 2.68 Å, 4 Ir at 2.68 Å and 6 Mg (5 at 3.09 and 1 at 3.10 Å)", "Rh1": "8 Mg (4 at 2.67 and 4 at 2.68 Å) and 6 Rh (1 at 3.08, 4 at 3.09 and 1 at 3.10 Å)", "Rh2": "8 Mg (4 at 2.67 and 4 at 2.68 Å), 5 Rh (1 at 3.08 and 4 at 3.09 Å) and 1 Ir at 3.10 Å", "Ir": "8 Mg at 2.68 Å, 4 Ir at 3.09 Å and 2 Rh at 3.10 Å"}, "lowest_mixture_of_other_formulas": [{"formula": "MgRh", "space_group": "Pm-3m", "share_of_atoms": 0.8, "formation_energy_eV_per_atom": -0.467, "structure_is_from": "the Materials Project"}, {"formula": "MgIr", "space_group": "Cmce", "share_of_atoms": 0.2, "formation_energy_eV_per_atom": -0.401, "structure_is_from": "the Materials Project"}], "energy_above_that_mixture_meV_per_atom": 20}, "notes_on_the_results": {"notes": ["No lower state came from starting with parallel or opposed spins."]}, "run_times": {"relaxation_and_ground_state": ["The learned potential PET-MAD, first guess at the structure, which DFT may not use (10 atoms): 15 s on 4 vCPUs (AMD EPYC).", "r²SCAN single point, 6 runs (10 atoms): from 11 s (256 k-points, light settings) to 13 s (256 k-points, spin-polarised, light settings) on 4 vCPUs (AMD EPYC), summing to 74 s.", "r²SCAN single point, 4 runs (20 atoms, 128 k-points, spin-polarised, light settings): 8 to 14 s each on 16 vCPUs (AMD EPYC), summing to 46 s.", "r²SCAN relaxation, 2 runs (10 atoms): 7 s (288 k-points, 5 steps) and 9 s (576 k-points, 4 steps) on 16 vCPUs (AMD EPYC).", "r²SCAN single point with band energies (10 atoms, 324 k-points, bands at 162 k-points): 9 s on 16 vCPUs (AMD EPYC).", "r²SCAN single point with density of states (10 atoms, 162 k-points, 1,296-point k-mesh for the density of states): 19 s on 4 vCPUs (AMD EPYC).", "r²SCAN+SOC single point with density of states (10 atoms, 162 k-points, 1,296-point k-mesh for the density of states): 20 s on 16 vCPUs (AMD EPYC).", "Together these used 31 vCPU-minutes."]}}